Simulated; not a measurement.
{"formula": "Hf3Ti2Zn3", "space_group": "Immm", "property": "plasma frequency and Fermi velocity", "method": {"name": "r²SCAN", "program": "The DFT code and BoltzTraP2 26.3.1", "known_error": "In our tests on 28 metals, its plasma frequencies missed the measured ones by 13% in the median and were mostly too high, most of all in the magnets Fe and FeSn, at 1.7 and 2.6 times the measured."}, "notes": ["BoltzTraP2 interpolated the bands from 627 irreducible k-points. The sums over the Fermi surface are at 300 K, without spin–orbit coupling. The plasma frequency is Drude's, unscreened. All electrons are taken to have one mean free path λ, which isn't calculated. Correlations that make electrons heavier are left out.", "These are the figures of the magnetic order that is given, and can change much with that order.", "The remaining notes are on the crystal's structure and ground state.", "r²SCAN can give a metal moments that are too large, or that the real one lacks, and can choose the wrong order."], "caution": "The crystal's structure or ground state is in some doubt; see the notes after the results.", "structure": {"cell": {"a": 3.287, "b": 4.586, "c": 18.828}, "sites": [["Hf", "2a", 0, 0, 0], ["Hf", "4j", 0.5, 0, 0.3747], ["Ti", "4i", 0, 0, 0.2427], ["Zn", "2c", 0.5, 0.5, 0], ["Zn", "4j", 0.5, 0, 0.1266]], "relaxed_in": "r²SCAN", "starting_structure": "a calculated one from the Alexandria database"}, "values": {"plasma_frequency_eV": 2.69, "rms_fermi_velocity_1e5_m_per_s": 3.11, "resistivity_times_mean_free_path_1e-16_ohm_m2": 22.3, "lowest_plasma_frequency_eV": 1.41, "highest_plasma_frequency_eV": 3.15, "resistivity_times_mean_free_path_along_best_axis_1e-16_ohm_m2": 16.1, "resistivity_times_mean_free_path_along_worst_axis_1e-16_ohm_m2": 76.7, "spin_polarisation_of_current_percent": 10}, "ground_state": {"method": "r²SCAN", "program": "dft", "energy_above_hull_meV_per_atom": 42, "magnetic_order": "ferromagnetic", "kind_of_order_is_decided_in_this_method": false}, "notes_on_the_results": {"notes": ["The plasma frequency is 3.15 eV along b, 3.13 along a and 1.41 along c, with a root mean square of 2.69.", "The resistivity times λ is 16.1 × 10⁻¹⁶ Ω m² along b, 16.9 along a and 76.7 along c, with a harmonic mean of 22.3.", "The mean plasma frequency is 2.00 eV for the majority spin and 1.80 eV for the minority spin, which add in squares. In these sums the two spins have 0.25 and 0.26 states per eV and atom, with root-mean-square velocities of 3.30 and 2.92 × 10⁵ m/s. With one relaxation time, the current's spin polarisation is 10%, in favour of the majority spin.", "The remaining notes are on the crystal's structure and ground state.", "The magnetic order is undecided, since the lowest states are too close to rank with confidence."]}, "run_times": {"this_property": ["r²SCAN single point with band energies, 5 runs (8 atoms, 960 k-points, spin-polarised): from 18 s (bands at 98 k-points) to 46 s (bands at 320 k-points) on 16 vCPUs (AMD EPYC), summing to 3.0 min.", "BoltzTraP2, band interpolation and Boltzmann transport, 3 runs (8 atoms, 12 bands): from 5 s (98 irreducible k-points) to 6 s (627 irreducible k-points) on 4 vCPUs (Intel Xeon), summing to 17 s.", "Together these used 48 vCPU-minutes."]}}